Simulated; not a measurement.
{"formula": "Sr2Rh4IrSb3", "space_group": "P-4m2", "property": "Mössbauer parameters", "of": {"nucleus": "193Ir"}, "method": {"name": "r²SCAN", "program": "dft", "known_error": "These runs use the DFT code's usual PAW data, as the ground state did."}, "notes": ["The hyperfine field rests on the calculated magnetic order, leaves out its orbital and dipolar parts, which can be as large, and isn't given as a value. It has hardly been tested at this nucleus, and may be several times off.", "Spin–orbit coupling is left out, which can move the gradients at and beside Ir and Sb. In our tests it moved some heavy elements' by next to nothing, and Bi's in Bi₂Se₃ by over half.", "The gradients are those of the magnetic state, whose order, uneven filling of the orbitals or slight distortion can give a site a gradient or an asymmetry that the structure's symmetry forbids."], "caution": "The crystal's structure or ground state is in some doubt; see the notes after the results.", "structure": {"cell": {"a": 4.458, "c": 10.637}, "sites": [["Sr", "2g", 0, 0.5, 0.2544], ["Rh", "1a", 0, 0, 0], ["Rh", "1b", 0.5, 0.5, 0], ["Rh", "2g", 0, 0.5, 0.6209], ["Ir", "1c", 0.5, 0.5, 0.5], ["Sb", "1d", 0, 0, 0.5], ["Sb", "2g", 0, 0.5, 0.8667]], "relaxed_in": "r²SCAN", "starting_structure": "a calculated one from the Alexandria database"}, "values": {"sites": {"Ir": {"isomer_shift_mm_per_s": 0.56, "quadrupole_splitting_mm_per_s": 1.23, "Vzz_1e21_V_per_m2": 7.99, "asymmetry": 0, "Vzz_axis": "along c", "contact_hyperfine_field_T": null}}}, "ground_state": {"method": "r²SCAN", "program": "dft", "energy_above_hull_meV_per_atom": 36, "magnetic_order": "antiferromagnetic", "kind_of_order_is_decided_in_this_method": false}, "notes_on_the_results": {"notes": ["The parameters are for atoms at rest. Velocities are for the γ ray of 73 keV. The splitting has the sign of eQVzz, for the ground level's tabulated quadrupole moment Q of +751 mb (Stone, IAEA, INDC(NDS)-0833, 2021).", "At Ir the calculation gives a contact hyperfine field of zero.", "By Löwdin's projections in the DFT code, Ir's d orbitals hold 7.99 electrons, and dxy + dx²−y² − (dxz + dyz)/2 − dz² is +0.08, with z along the axis of Vzz. These counts move charge from anions to cations, so they compare only between sites with like neighbours, and to about 0.03 electron. A positive imbalance makes Vzz more positive, but uneven p orbitals, which aren't counted, often outweigh it.", "The isomer shift is against Ir metal, from the density at the nucleus by a straight line that is fitted to the measured shifts of 7 sites. So few sites make the known error itself unsure, and five of them are complex ions, which we calculated in salts of our own choice.", "The remaining notes are on the crystal's structure and ground state.", "The magnetic order is undecided, since the lowest states are too close to rank with confidence. Only some starts reach its moments, and DFT often gives such a metal moments that the real one lacks, so this one's may not be real."]}, "run_times": {"this_property": ["r²SCAN single point with electric field gradients (20 atoms, 484 k-points, spin-polarised): 3.1 min on 16 vCPUs (Intel Xeon).", "r²SCAN single point with electric field gradients on a coarser k-mesh as a check (20 atoms, 256 k-points, spin-polarised): 2.6 min on 16 vCPUs (Intel Xeon).", "r²SCAN single point (20 atoms, 256 k-points, spin-polarised): 1.8 min on 16 vCPUs (AMD EPYC).", "Together these used 2.0 vCPU-hours."]}}